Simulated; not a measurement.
{"reaction": "HfCl3(acac) → HfCl2(acac) + Cl", "what": "Loss of Cl from (acetylacetonato)trichlorohafnium as a radical, in the gas", "ligands": {"acac": "acetylacetonato"}, "about": "Each species is calculated as one uncharged molecule in vacuum, in its lowest form found, whatever its form in a real solid, liquid or vapour. Molecules are chosen to fill series, and some have never been made.", "series": ["Loss of Cl from MCl3(acac) as a radical, in the gas", "Loss of Cl from HfCl3Z as a radical, in the gas"], "method": {"program": "The DFT code, in Gaussian basis sets, with all electrons and scalar relativity (X2C).", "structures": "Shapes, conformers and spins were searched with the learned potential OrbMol-v2. The lowest few of each spin were then relaxed in PBE0-D3(BJ), which also gave the harmonic vibrations. That used x2c-TZVPPall on C and H, and the energies' basis on other atoms.", "energies": "Single points on those structures, each with a search for lower electronic states, in x2c-TZVPPall (quadruple zeta from K on) with added diffuse functions, and with no counterpoise correction. Open shells are unrestricted, and so is a singlet where that lowers it. Each species has the spin that is lowest in ωB97M-V, which is the main method. ωB97M(2) is a double hybrid. Its second-order term can fail badly for a partly filled d shell, above all in the first row.", "CCSD(T)": "On restricted Hartree–Fock orbitals, in x2c-TZVPPall, plus MP2's change on going to x2c-QZVPPall with added diffuse functions. Hf to Hg instead have cc-pwCVTZ-PP and cc-pwCVQZ-PP, with core potentials. The valence is correlated, with any shells just under it, and the rest is frozen. It isn't extrapolated to a complete basis.", "thermal_terms": "An ideal gas at 1 bar, of rigid rotors with PBE0-D3(BJ)'s unscaled harmonic vibrations. The entropy of modes under about 100 cm⁻¹ is damped by Grimme's formula. Only one conformer counts, so entropies and free energies of floppy molecules are rough. All the methods share these terms, and the spin–orbit shift.", "charges_and_bond_orders": "Intrinsic charges and spin populations come from the DFT code's own form of intrinsic atomic orbitals, and bond orders are Wiberg–Mayer indices in similar orbitals.", "spin_orbit_coupling": "Its shift is that of self-consistent two-component PBE0, in a triple-zeta basis with spin–orbit core potentials on heavy atoms. A light degenerate radical has its first-order lowering instead, and a free F, Cl or Br atom has its hydride's shift plus that lowering (an atom's from the DFT code's built-in PBE atom)."}, "check_against_measurements": "This reaction counts as unchecked, as the check had too few cases like it. On 30 measured transition metals' bond enthalpies (nearly all to F, Cl or methyl, and none of them to Zr or Hf), ωB97M-V is off by a mean of 18 kJ/mol (4.8%), and passes the marks that were set beforehand.", "check_of_the_search": "Of 139 random reactions that were searched again, with 2.5 times the effort and other random starts, 0 of 263 species and 2 of 32 saddles came out over 4 kJ/mol lower. The largest fall in a barrier was 41 kJ/mol (13%). The reaction enthalpies moved by a mean of 0.1 kJ/mol (0.04%). That leaves out 1 whose repeat hadn't ended.", "products_less_reactants": {"enthalpy_at_298_K_kJ_per_mol": {"ωB97M-V": 431.8, "PBE0-D3(BJ)": 410.9, "r²SCAN-D4": 411.4, "ωB97M(2)": 428.4, "CCSD(T)": 412.1}, "agreement": "The 5 values agree on its sign. They span 21 kJ/mol, or 5% of ωB97M-V's.", "its_parts_kJ_per_mol": {"ωB97M-V electronic energy": 442.6, "spin–orbit shift": -4.0, "PBE0-D3(BJ) zero-point energy": -7.6, "heating to 298 K": 0.8}, "PBE0-D3(BJ)_entropy_at_298_K_J_per_mol_K": 122, "ωB97M-V_Gibbs_energy_at_1_bar_kJ_per_mol": {"298 K": 395, "500 K": 369, "700 K": 342}, "D3(BJ)_dispersion's_part_of_PBE0's_value_kJ_per_mol": 9.2}, "the_broken_bond_in_PBE0-D3(BJ)": {"ligand": "Cl", "distances_Å": {"Hf–Cl": 2.358}, "bond_order": 0.95, "relaxed_force_constant_N_per_m": 214, "ligand's_intrinsic_charge_e": -0.38, "ligand's_Bader_charge_e": -0.66, "electronic_energy_to_part_the_unrelaxed_fragments_kJ_per_mol": 556, "their_relaxation_afterwards_kJ_per_mol": {"the rest": -135, "the ligand": 0}}, "ceilings_on_the_rate": {"method": "A rough ceiling, as no path was searched: the equilibrium constant, times the rate at which the two products would rejoin if every collision of hard spheres 5 Å across did so, and at most kT/h. A barrier to rejoining, a change of spin or the need to line up makes the real rate lower, perhaps by powers of ten. It's the forward rate alone, in the high-pressure limit, so a small molecule at a reactor's pressure can be far slower, and a surface far faster. The rates aren't checked against measurements, and an error of 10 kJ/mol changes one 8-fold at 300 °C. The methods share their entropies, whose error can be tenfold too, and isn't in the spread.", "200 °C": {"log10_of_the_rate_per_s": {"ωB97M-V": -31.3, "PBE0-D3(BJ)": -29.0, "r²SCAN-D4": -29.1, "ωB97M(2)": -30.9, "CCSD(T)": -29.1}, "spread_across_methods_in_powers_of_ten": 2.3, "in_ωB97M-V": {"set_by": "the products' parting", "ΔH_kJ_per_mol": 432, "log10_of_the_prefactor_of_exp(−ΔH/RT)_per_s": 16.4}}, "300 °C": {"log10_of_the_rate_per_s": {"ωB97M-V": -23.0, "PBE0-D3(BJ)": -21.1, "r²SCAN-D4": -21.1, "ωB97M(2)": -22.6, "CCSD(T)": -21.2}, "spread_across_methods_in_powers_of_ten": 1.9, "in_ωB97M-V": {"set_by": "the products' parting", "ΔH_kJ_per_mol": 432, "log10_of_the_prefactor_of_exp(−ΔH/RT)_per_s": 16.4}}, "400 °C": {"log10_of_the_rate_per_s": {"ωB97M-V": -17.1, "PBE0-D3(BJ)": -15.5, "r²SCAN-D4": -15.5, "ωB97M(2)": -16.8, "CCSD(T)": -15.6}, "spread_across_methods_in_powers_of_ten": 1.6, "in_ωB97M-V": {"set_by": "the products' parting", "ΔH_kJ_per_mol": 432, "log10_of_the_prefactor_of_exp(−ΔH/RT)_per_s": 16.4}}}, "species": [{"species": "HfCl3(acac)", "name": "(acetylacetonato)trichlorohafnium", "formula": "C5H7Cl3HfO2", "spin": "singlet", "starts_relaxed": {"by the learned potential": 24, "by DFT, until clearly higher": 2}, "in_PBE0-D3(BJ)": {"bonds_to_the_centre": [{"ligand": "Cl", "count": 1, "distances_Å": {"Hf–Cl": 2.358}, "bond_order": 0.95, "relaxed_force_constant_N_per_m": 214, "ligand's_intrinsic_charge_e": -0.38}, {"ligand": "Cl", "count": 2, "distances_Å": {"Hf–Cl": 2.334}, "bond_order": 1.0, "relaxed_force_constant_N_per_m": 220, "ligand's_intrinsic_charge_e": -0.36}, {"ligand": "acac", "count": 1, "binds": "by 2 of its 2 possible donor atoms", "distances_Å": {"Hf–O": [2.047, 2.115]}, "sum_of_those_bonds'_orders": 1.14, "ligand's_intrinsic_charge_e": -0.27}], "angles_degrees": {"Cl–Hf–Cl": [99, 116], "Cl–Hf–O": [88, 89, 121, 165], "O–Hf–O": [78]}, "centre's_charge_e": {"intrinsic": 1.37, "Bader": 2.57}, "dipole_moment_D": 7.97, "highest_filled_level_eV": -8.03, "orbital_gap_eV": 5.37, "zero_point_energy_kJ_per_mol": 305.8, "entropy_at_298_K_J_per_mol_K": 516, "strongest_harmonic_infrared_bands_[cm⁻¹,km/mol]": [[376, 98], [1385, 106], [1415, 142], [1589, 563], [1647, 673]], "atoms_Å": "Hf 0.000 0.000 0.000; Cl 0.390 1.039 2.080; Cl -2.104 -0.910 0.440; Cl 0.034 1.894 -1.364; C 0.510 -2.651 -3.533; C 0.876 -2.080 -2.208; O 0.100 -1.196 -1.741; C 2.023 -2.511 -1.529; C 2.383 -1.995 -0.297; C 3.602 -2.461 0.417; O 1.703 -1.091 0.315; H 1.216 -3.405 -3.871; H -0.490 -3.084 -3.467; H 0.457 -1.841 -4.264; H 2.645 -3.269 -1.980; H 3.314 -2.854 1.395; H 4.255 -1.605 0.601; H 4.142 -3.222 -0.140"}}, {"species": "HfCl2(acac)", "name": "(acetylacetonato)dichlorohafnium", "formula": "C5H7Cl2HfO2", "spin": "doublet", "⟨S²⟩_in_ωB97M-V": 0.775, "starts_relaxed": {"by the learned potential": 24, "by DFT, until clearly higher": 1}, "in_PBE0-D3(BJ)": {"bonds_to_the_centre": [{"ligand": "Cl", "count": 2, "distances_Å": {"Hf–Cl": 2.347}, "bond_order": 0.94, "relaxed_force_constant_N_per_m": 230, "ligand's_intrinsic_charge_e": -0.4}, {"ligand": "acac", "count": 1, "binds": "by 2 of its 2 possible donor atoms", "distances_Å": {"Hf–O": [1.917, 1.917]}, "sum_of_those_bonds'_orders": 1.94, "ligand's_intrinsic_charge_e": -0.66}], "angles_degrees": {"Cl–Hf–Cl": [115], "Cl–Hf–O": [112], "O–Hf–O": [90]}, "centre's_charge_e": {"intrinsic": 1.45, "Bader": 2.51}, "centre's_intrinsic_spin_population": 0.17, "dipole_moment_D": 3.37, "highest_filled_level_eV": -4.8, "orbital_gap_eV": 2.78, "zero_point_energy_kJ_per_mol": 298.2, "entropy_at_298_K_J_per_mol_K": 473, "strongest_harmonic_infrared_bands_[cm⁻¹,km/mol]": [[367, 69], [380, 108], [1027, 86], [1293, 113], [3031, 66]], "atoms_Å": "Hf 0.000 0.000 0.000; Cl 1.245 -0.808 1.817; Cl -0.948 2.122 0.321; C 1.682 -0.695 -3.854; C 0.706 -0.873 -2.754; O 0.959 -0.124 -1.654; C -0.389 -1.721 -2.803; C -1.340 -1.936 -1.818; C -2.485 -2.868 -1.945; O -1.276 -1.282 -0.634; H 2.692 -0.951 -3.519; H 1.429 -1.321 -4.708; H 1.709 0.349 -4.181; H -0.515 -2.284 -3.719; H -2.446 -3.637 -1.167; H -2.485 -3.358 -2.918; H -3.433 -2.336 -1.821"}}, {"species": "Cl", "name": "chlorine atom", "formula": "Cl", "smiles": "[Cl]", "spin": "doublet", "⟨S²⟩_in_ωB97M-V": 0.752}], "run_times": ["search over shapes, conformers and spins, with the learned potential OrbMol-v2, 2 runs (17 to 18 atoms): 80 to 104 s each on 4 vCPUs (AMD EPYC).", "PBE0-D3(BJ) relaxations and vibrations, in the DFT code, 2 runs (17 to 18 atoms): 1,008 to 1,091 s each on 8 vCPUs (AMD EPYC).", "single points in four functionals, with PBE0's charges and bond orders, in the DFT code, 2 runs (17 to 18 atoms): 217 to 250 s each on 8 vCPUs (AMD EPYC).", "PBE0-D3(BJ) relaxations and vibrations, in the DFT code (1 atoms): 5 s on 4 vCPUs (Intel Xeon).", "single points in four functionals, with PBE0's charges and bond orders, in the DFT code (1 atoms): 7 s on 4 vCPUs (Intel Xeon).", "PBE0 single points without and with spin–orbit coupling, in the DFT code, 2 runs (17 to 18 atoms): 40 to 216 s each on 8 vCPUs (AMD EPYC).", "CCSD(T) in a triple-zeta basis, and MP2 in a quadruple-zeta one, in the DFT code, 2 runs (17 to 18 atoms): 28 to 79 s each on one H200.", "PBE0 single points without and with spin–orbit coupling, in the DFT code (2 atoms): 3 s on 4 vCPUs (AMD EPYC).", "CCSD(T) in a triple-zeta basis, and MP2 in a quadruple-zeta one, in the DFT code (1 atoms): 4 s on 4 vCPUs (AMD EPYC).", "PBE0-D3(BJ) single points of the two unrelaxed fragments, in the DFT code (17 atoms): 62 s on 8 vCPUs (AMD EPYC)."]}